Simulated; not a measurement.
{"formula": "Ca4Ag3In", "space_group": "R-3m", "property": "plasma frequency and Fermi velocity", "method": {"name": "r²SCAN", "program": "The DFT code and BoltzTraP2 26.3.1", "known_error": "In our tests on 28 metals, its plasma frequencies missed the measured ones by 13% in the median and were mostly too high, most of all in the magnets Fe and FeSn, at 1.7 and 2.6 times the measured."}, "notes": ["BoltzTraP2 interpolated the bands from 728 irreducible k-points. The sums over the Fermi surface are at 300 K, without spin–orbit coupling. The plasma frequency is Drude's, unscreened. All electrons are taken to have one mean free path λ, which isn't calculated. Correlations that make electrons heavier are left out."], "values": {"plasma_frequency_eV": 3.7, "rms_fermi_velocity_1e5_m_per_s": 5.4, "resistivity_times_mean_free_path_1e-16_ohm_m2": 23.0, "lowest_plasma_frequency_eV": 3.49, "highest_plasma_frequency_eV": 4.09, "resistivity_times_mean_free_path_along_best_axis_1e-16_ohm_m2": 20.1, "resistivity_times_mean_free_path_along_worst_axis_1e-16_ohm_m2": 24.8}, "structure": {"cell": {"a": 5.28, "c": 25.696}, "sites": [["Ca", "6c", 0, 0, 0.1225], ["Ca", "6c", 0, 0, 0.3731], ["Ag", "3a", 0, 0, 0], ["Ag", "6c", 0, 0, 0.2473], ["In", "3b", 0, 0, 0.5]], "relaxed_in": "r²SCAN", "starting_structure": "a calculated one from the Alexandria database"}, "ground_state": {"method": "r²SCAN", "program": "dft", "energy_above_hull_meV_per_atom": 18, "magnetic_order": "none"}, "notes_on_the_results": {"notes": ["The plasma frequency is 3.49 eV in the ab plane and 4.09 along c, with a root mean square of 3.70. On their own k-mesh, these sums have 0.46 states per eV and atom at the Fermi level.", "The resistivity times λ is 24.8 × 10⁻¹⁶ Ω m² in the ab plane and 20.1 along c, with a harmonic mean of 23.0."]}, "run_times": {"this_property": ["r²SCAN single point with band energies (8 atoms, 256 k-points, bands at 48 k-points): 18 s on 4 vCPUs (AMD EPYC).", "r²SCAN single point with band energies, 6 runs (8 atoms, 256 k-points): from 10 s (bands at 290 k-points) to 17 s (bands at 728 k-points) on 16 vCPUs (AMD EPYC), summing to 76 s.", "BoltzTraP2, band interpolation and Boltzmann transport, 4 runs (8 atoms, 5 bands): from 5 s (48 irreducible k-points) to 9 s (728 irreducible k-points) on 4 vCPUs (AMD EPYC), summing to 26 s.", "Together these used 23 vCPU-minutes."]}}